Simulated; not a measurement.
{"formula": "C28H16N4O2S2", "space_group": "P-1", "property": "spin–orbit splittings at the band edges", "method": {"name": "r²SCAN with spin–orbit coupling", "program": "dft", "known_error": "In our tests on 11 semiconductors with no atom heavier than tellurium, r²SCAN's split-off energies were typically 5% under the measured ones (in Carrier and Wei, arXiv:cond-mat/0403409), while its gaps are usually too narrow, and its spin splittings have had only one test against measurement (Sakano et al., arXiv:1205.3005)."}, "notes": ["The bands, and so the gap, were made self-consistent with spin–orbit coupling, with no atom moved.", "The crystal has an inversion, which with time reversal keeps every level twofold, so no band's spins are split.", "Coordinates of k are in the reciprocal axes of the conventional cell."], "caution": "The crystal's structure or ground state is in some doubt; see the notes after the results.", "structure": {"cell": {"a": 7.054, "b": 8.5, "c": 9.169, "alpha": 89.71, "beta": 88.38, "gamma": 83.01}, "sites": [["C", "2i", 0.0033, 0.1069, 0.3832], ["C", "2i", 0.084, 0.8428, 0.4796], ["C", "2i", 0.0839, 0.9551, 0.3634], ["C", "2i", 0.1162, 0.304, 0.0143], ["C", "2i", 0.1688, 0.5776, 0.577], ["C", "2i", 0.1707, 0.6869, 0.4611], ["C", "2i", 0.2586, 0.632, 0.3276], ["C", "2i", 0.2586, 0.055, 0.9253], ["C", "2i", 0.305, 0.1236, 0.793], ["C", "2i", 0.3082, 0.8918, 0.9505], ["C", "2i", 0.4017, 0.0266, 0.6856], ["C", "2i", 0.4066, 0.7955, 0.8458], ["C", "2i", 0.4546, 0.8634, 0.7129], ["C", "2i", 0.4551, 0.0641, 0.5393], ["H", "2i", 0.0027, 0.1901, 0.2936], ["H", "2i", 0.017, 0.3263, 0.9248], ["H", "2i", 0.0476, 0.3508, 0.1154], ["H", "2i", 0.1501, 0.9195, 0.2589], ["H", "2i", 0.2437, 0.3619, 0.9906], ["H", "2i", 0.2668, 0.2485, 0.7712], ["H", "2i", 0.2706, 0.8416, 0.0544], ["H", "2i", 0.445, 0.6702, 0.8666], ["O", "2i", 0.1653, 0.1376, 0.0367], ["N", "2i", 0.1622, 0.4919, 0.6752], ["N", "2i", 0.3305, 0.5883, 0.2174], ["S", "2i", 0.4273, 0.2349, 0.4362]], "relaxed_in": "r²SCAN+rVV10", "starting_structure": "a measured one from the Crystallography Open Database"}, "values": {"r²SCAN_gap_without_the_coupling_eV": 0.42, "r²SCAN_gap_with_the_coupling_eV": 0.42, "valence_top_at": "near k = (−0.04, 0.04, 0.08)", "conduction_bottom_at": "zone-boundary point k = (0, 0.5, 0.5)", "valence_spin_splitting_meV": 0, "valence_spin_splitting_coefficient_α_eV_Å": 0, "conduction_spin_splitting_meV": 0, "conduction_spin_splitting_coefficient_α_eV_Å": 0}, "ground_state": {"method": "r²SCAN+rVV10", "program": "dft", "energy_above_hull_meV_per_atom": 319, "magnetic_order": "none"}, "notes_on_the_results": {"notes": ["Without the coupling, neither edge is a threefold level that lies clear of the other bands, so no split-off energy is given.", "The remaining notes are on the crystal's structure and ground state.", "Its volume ends 7% smaller than in the measured structure from which it began. The calculation leaves out thermal and zero-point expansion.", "In r²SCAN+rVV10, a gap as narrow as this crystal's is often half the real one, or less."]}, "run_times": {"this_property": ["r²SCAN single point, 2 runs (52 atoms): 9 s (24 k-points) and 15 s (80 k-points) on 16 vCPUs.", "r²SCAN single point with band energies, 2 runs (52 atoms, 48 k-points): 35 s (bands at 69 k-points) and 49 s (bands at 154 k-points) on 16 vCPUs (Intel Xeon).", "r²SCAN+SOC single point with band energies (52 atoms, 36 k-points, with a search for the band edges over many further k-points): 77 s on 16 vCPUs (Intel Xeon).", "Together these used 49 vCPU-minutes."]}}